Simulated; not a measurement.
{"formula": "CH3NH3SnBr3", "space_group": "Pm", "property": "Bader charges", "method": {"name": "r²SCAN+rVV10, with Bader's analysis of the density", "program": "our DFT code", "known_error": "In our tests on over 100 crystals, our DFT code's and VASP's mean charges of an element differed by 0.01 e in the median, and by about 0.3 e at most, in perchlorates, where our DFT code's match a calculation with all the electrons."}, "notes": ["Sites are numbered by element in the order of the structure's list, and are given only where an element's atoms differ by 0.05 e or more.", "A Bader charge is not an oxidation state: in a salt it's usually smaller, and in an alloy it also counts how the atoms share the space.", "Our own script averages the atoms' charges, and gives any maximum of the density on a bond between two like atoms of a non-metal or metalloid to those atoms.", "The values leave out spin–orbit coupling.", "The remaining notes are on the crystal's structure and ground state.", "With spin–orbit coupling a gap in r²SCAN+rVV10 is usually too narrow, so it needn't be nearer the real one than the gap without."], "caution": "The crystal's structure or ground state is in some doubt; see the notes after the results.", "values": {"mean_charges_e": {"N": -1.11, "H": 0.28, "Sn": 1.17, "C": 0.25, "Br": -0.66}, "charges_of_unlike_sites_e": {"H1": 0.47, "H2": 0.08, "H3": 0.09, "H4": 0.47}, "mean_basin_volumes_Å3": {"N": 13.2, "H": 5.2, "Sn": 23.2, "C": 10.2, "Br": 39.8}}, "structure": {"cell": {"a": 5.846, "b": 5.796, "c": 5.934, "beta": 97.4}, "sites": [["N", "1a", 0, 0, 0], ["H", "1a", 0.1042, 0, 0.153], ["H", "1a", 0.0245, 0, 0.6497], ["H", "2c", 0.2481, 0.1542, 0.8202], ["H", "2c", 0.8962, 0.1437, 0.9943], ["Sn", "1b", 0.5802, 0.5, 0.378], ["C", "1a", 0.1412, 0, 0.808], ["Br", "1a", 0.5573, 0, 0.3512], ["Br", "1b", 0.1058, 0.5, 0.3606], ["Br", "1b", 0.6555, 0.5, 0.8472]], "relaxed_in": "r²SCAN+rVV10", "starting_structure": "a calculated one from the Alexandria database"}, "ground_state": {"method": "r²SCAN+rVV10", "program": "our DFT code", "energy_above_hull_meV_per_atom": 41, "magnetic_order": "none"}, "notes_on_the_results": {"notes": ["The remaining notes are on the crystal's structure and ground state.", "The crystal's relaxation moved far from the starting structure.", "At its size, the gap in r²SCAN+rVV10 is typically 20 to 40% too narrow, by our tests, and can be under half the real one."]}, "run_times": {"this_property": ["Our DFT code, r²SCAN+rVV10 single point with Bader charges (12 atoms, 200 k-points): 12 s on 16 vCPUs (Intel Xeon)."]}}